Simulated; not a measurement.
{"formula": "Ni4PdPt", "space_group": "Pmmm", "property": "magnetic ground state among collinear orders", "method": {"name": "r²SCAN", "program": "dft", "known_error": "On metals of V to Ni other than oxides and halides in our tests, it told rightly whether a magnet has a net moment or is an antiferromagnet in 82 of 96, made strong magnets' net moments 14% too large on average, and gave moments to 13 of 22 that have no magnetic order. Its competing phases and elements may have used any of our builds. Put on one zero, their energies agreed within 0.13 meV per atom in nine of ten, but about one magnetic run in fifty ended in another state."}, "notes": ["The moments are spins alone, and a site's is that within a sphere whose radius is about 0.4 of its atom's shortest bond.", "A label such as Ni1 counts that element's sites, in the structure's order.", "The values with spin–orbit coupling rest on a further run, with no atom moved and the spins started along c. All the others leave it out.", "Moments that are too large can reverse the polarisation's sign, as they do in iron.", "In our tests r²SCAN made most magnetic metals' net moments too large, a few by over half. A weak moment can be several times too large, and even a large one may not be real."], "caution": "Some of these results are doubtful; see the notes after them.", "values": {"magnetic_order": "ferromagnetic", "kind_of_order_is_decided_in_this_method": true, "net_moment_μB_per_formula_unit": 3.97, "magnetisation_T": 0.63, "site_moments_μB": {"Ni1": 0.9, "Ni2": 0.91, "Pd": 0.3, "Pt": 0.38}, "spin_polarisation_at_fermi_level_percent": -75, "with_spin_orbit": {"sizes_of_spin_moments_μB": {"Ni": 0.88, "Pd": 0.29, "Pt": 0.36}, "net_spin_moment_μB_per_formula_unit": 3.85}, "without_it_on_the_same_k_points": {"sizes_of_spin_moments_μB": {"Ni": 0.89, "Pd": 0.29, "Pt": 0.37}, "net_spin_moment_μB_per_formula_unit": 3.88}, "list_of_orders": [{"order": "parallel spins", "energy_meV_per_magnetic_atom": 0}, {"order": "spins opposed in none of the Ni1–Ni2 pairs at 2.53 Å, none of the Ni2–Pt pairs at 2.55 Å, none of the Ni1–Ni1 pairs at 2.69 Å and all of the Ni2–Ni2 pairs at 2.70 Å", "energy_meV_per_magnetic_atom": 32}, {"order": "spins opposed in none of the Ni1–Ni2 pairs at 2.53 Å, all of the Ni1–Ni1 pairs at 2.69 Å and all of the Ni2–Ni2 pairs at 2.70 Å (no moment on Pt)", "energy_meV_per_magnetic_atom": 61}, {"order": "spins opposed in all of the Ni1–Ni2 pairs at 2.53 Å, none of the Ni1–Ni1 pairs at 2.69 Å and all of the Ni2–Ni2 pairs at 2.70 Å (0.5 to 0.8 μB on Ni and 0.1 μB on Pt)", "energy_meV_per_magnetic_atom": 107}]}, "structure": {"cell": {"a": 2.645, "b": 3.558, "c": 7.806}, "sites": [["Ni", "2q", 0, 0, 0.3279], ["Ni", "2t", 0.5, 0.5, 0.1727], ["Pd", "1a", 0, 0, 0], ["Pt", "1h", 0.5, 0.5, 0.5]], "relaxed_in": "r²SCAN", "starting_structure": "a calculated one from the Alexandria database"}, "ground_state": {"method": "r²SCAN", "program": "dft", "energy_above_hull_meV_per_atom": 44}, "notes_on_the_results": {"notes": ["By their coarse meshes of k-points, the list's energies can be several meV off.", "The polarisation is averaged over about 0.1 eV, and is negative since it favours the minority spin.", "This is the lowest state found from 35 collinear starts. The list's distances and energies, per Ni, are from rougher runs with fewer k-points, on the structure relaxed from parallel spins. With the two compared states relaxed and with the full k-points, the best other state lies 29 meV per Ni higher. The list leaves out further states, from +69 up."]}}